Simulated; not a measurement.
{"formula": "CdI2", "space_group": "P3m1", "property": "Bader charges", "method": {"name": "r²SCAN+rVV10, with Bader's analysis of the density", "program": "our DFT code", "known_error": "In our tests on over 100 crystals, our DFT code's and VASP's mean charges of an element differed by 0.01 e in the median, and by about 0.3 e at most, in perchlorates, where our DFT code's match a calculation with all the electrons."}, "notes": ["A Bader charge is not an oxidation state: in a salt it's usually smaller, and in an alloy it also counts how the atoms share the space.", "Our own script averages the atoms' charges, and gives any maximum of the density on a bond between two like atoms of a non-metal or metalloid to those atoms.", "The values leave out spin–orbit coupling.", "The remaining notes are on the crystal's structure and ground state.", "The gap of a halide in r²SCAN+rVV10 is typically 25 to 35% too narrow, by our tests.", "With spin–orbit coupling a gap in r²SCAN+rVV10 is usually too narrow, so it needn't be nearer the real one than the gap without."], "structure": {"cell": {"a": 4.247, "c": 20.684}, "sites": [["Cd", "1a", 0, 0, 0], ["Cd", "1a", 0, 0, 0.3334], ["Cd", "1b", "1/3", "2/3", 0.6666], ["I", "1a", 0, 0, 0.5835], ["I", "1b", "1/3", "2/3", 0.2503], ["I", "1b", "1/3", "2/3", 0.9169], ["I", "1c", "2/3", "1/3", 0.0832], ["I", "1c", "2/3", "1/3", 0.4165], ["I", "1c", "2/3", "1/3", 0.7498]], "relaxed_in": "r²SCAN+rVV10", "starting_structure": "a calculated one from the Materials Project"}, "values": {"mean_charges_e": {"Cd": 0.9, "I": -0.45}, "mean_basin_volumes_Å3": {"Cd": 18.6, "I": 44.4}}, "ground_state": {"method": "r²SCAN+rVV10", "program": "our DFT code", "energy_above_hull_meV_per_atom": 0, "magnetic_order": "none"}, "run_times": {"this_property": ["Our DFT code, r²SCAN+rVV10 single point with Bader charges (9 atoms, 162 k-points): 42 s on 4 vCPUs (AMD EPYC)."]}}